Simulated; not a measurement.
{"property": "hyperfine couplings of a paramagnetic defect, as ESR and ENDOR would see them", "host": "zinc-blende InP", "formula": "InP", "defect": "Rh on a site of In", "symbol": "Rh_In", "charge": 1, "spin_S": "1/2", "method": "HSE06 in the plane-wave PAW program VASP 6.6.1 (a patched build), in a supercell at a fixed spin. The starting structure and the spin came from an earlier search over sites, shapes and spins, in r²SCAN and HSE06 in our DFT code.", "no_result": "Its calculation didn't finish. So it has no couplings here, which says nothing of the real defect's.", "run_times": ["an HSE06 relaxation and hyperfine couplings in VASP, with no result as it passed its time limit: 60,004 s on 32 vCPUs (AMD EPYC)."]}